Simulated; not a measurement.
{"formula": "Ba3Si2N4", "space_group": "Imma", "property": "electric field gradients and quadrupole couplings", "method": {"name": "r²SCAN", "program": "dft", "known_error": "In our tests on 74 crystals, 83 quadrupole couplings of various elements lay typically 10% from the measured ones, and within 25% four times in five, though small ones can be far off."}, "notes": ["The gradients are for atoms at rest. Vzz is the tensor's principal value of largest size. A coupling is the size of eQVzz/h, for the isotope's tabulated quadrupole moment Q (Stone, IAEA, INDC(NDS)-0833, 2021). A site's number counts its element's sites in the structure's order."], "caution": "Some of these results are doubtful; see the notes after them.", "structure": {"cell": {"a": 5.65, "b": 16.087, "c": 7.677}, "sites": [["Ba", "4e", 0, 0.25, 0.0716], ["Ba", "8h", 0, 0.1067, 0.5658], ["Si", "8h", 0, 0.0353, 0.1388], ["N", "8g", 0.25, 0.0664, 0.25], ["N", "8h", 0, 0.0723, 0.9226]], "relaxed_in": "r²SCAN", "starting_structure": "a calculated one from the Alexandria database"}, "values": {"sites": {"Ba1": {"Vzz_1e21_V_per_m2": -11.8, "asymmetry": 0.96, "isotope": "137Ba", "quadrupole_coupling_size_MHz": 67.5, "highest_NQR_line_MHz": 38.7}, "Ba2": {"Vzz_1e21_V_per_m2": 20.0, "asymmetry": 0.25, "isotope": "137Ba", "quadrupole_coupling_size_MHz": 114, "highest_NQR_line_MHz": 57.7}, "Si": {"Vzz_1e21_V_per_m2": 1.9, "asymmetry": 0.12}, "N1": {"Vzz_1e21_V_per_m2": -2.28, "asymmetry": 0.47, "Vzz_axis": "at 86° to its shortest bond (to Si)", "isotope": "14N", "quadrupole_coupling_size_MHz": 1.12, "highest_NQR_line_MHz": 0.975}, "N2": {"Vzz_1e21_V_per_m2": 2.38, "asymmetry": 0.57, "Vzz_axis": "at 63° to its shortest bond (to Si)", "isotope": "14N", "quadrupole_coupling_size_MHz": 1.18, "highest_NQR_line_MHz": 1.05}}}, "ground_state": {"method": "r²SCAN", "program": "dft", "energy_above_hull_meV_per_atom": 79, "magnetic_order": "none"}, "notes_on_the_results": {"notes": ["By Löwdin's projections, N1's p orbital along the axis of Vzz holds 1.56 electrons, and the two across it 1.47 each on average; N2's p orbital along the axis of Vzz holds 1.41 electrons, and the two across it 1.52 each on average. These counts move charge from anions to cations, so they compare only between sites with like neighbours, and to about 0.03 electron. In our tests an imbalance of under 0.2 electron followed the gradient poorly.", "At Ba1, Ba2 and Si, a coarser mesh of k-points may change the gradient by up to a quarter, or by 0.04 × 10²¹ V/m² where it is small.", "Where the asymmetry is near 1, Vzz's sign and axis say little."]}, "run_times": {"this_property": ["r²SCAN single point with electric field gradients, 2 runs (18 atoms): 10 s (243 k-points) and 15 s (560 k-points) on 16 vCPUs (AMD EPYC).", "r²SCAN single point (18 atoms, 243 k-points): 12 s on 16 vCPUs (AMD EPYC).", "Together these used 9.9 vCPU-minutes."]}}